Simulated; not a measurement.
{"formula": "K6O(PO4)Cl", "space_group": "F-43m", "property": "electric field gradients and quadrupole couplings", "method": {"name": "r²SCAN", "program": "dft", "known_error": "In our tests on 74 crystals, 83 quadrupole couplings of various elements lay typically 10% from the measured ones, and within 25% four times in five, though small ones can be far off."}, "notes": ["The gradients are for atoms at rest. Vzz is the tensor's principal value of largest size. A coupling is the size of eQVzz/h, for the isotope's tabulated quadrupole moment Q (Stone, IAEA, INDC(NDS)-0833, 2021). A site's number counts its element's sites in the structure's order.", "The remaining notes are on the crystal's structure and ground state.", "The gap in r²SCAN is typically 20 to 30% too narrow, by our tests."], "values": {"sites": {"K": {"Vzz_1e21_V_per_m2": 4.77, "asymmetry": 0.45, "Vzz_axis": "along ⟨110⟩", "isotope": "39K", "quadrupole_coupling_size_MHz": 6.95, "highest_NQR_line_MHz": 3.59}, "P": {"Vzz_1e21_V_per_m2": 0.0}, "O1": {"Vzz_1e21_V_per_m2": 0.0}, "O2": {"Vzz_1e21_V_per_m2": 8.74, "asymmetry": 0.0, "isotope": "17O", "quadrupole_coupling_size_MHz": 5.41, "highest_NQR_line_MHz": 1.62}, "Cl": {"Vzz_1e21_V_per_m2": 0.0}}}, "structure": {"cell": {"a": 10.489}, "sites": [["K", "24f", 0.2395, 0, 0], ["P", "4c", 0.25, 0.25, 0.25], ["O", "4a", 0, 0, 0], ["O", "16e", 0.3356, 0.3356, 0.3356], ["Cl", "4d", 0.75, 0.75, 0.75]], "relaxed_in": "r²SCAN", "starting_structure": "a calculated one, made by putting other elements into a structure from the Materials Project or the Crystallography Open Database and relaxing it with the learned potential PET-OMat"}, "ground_state": {"method": "r²SCAN", "program": "dft", "energy_above_hull_meV_per_atom": 66, "magnetic_order": "none"}, "run_times": {"this_property": ["r²SCAN single point with electric field gradients (13 atoms, 5×5×5 k-mesh): 11 s on 4 vCPUs (Intel Xeon)."]}}